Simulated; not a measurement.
{"formula": "AuI", "space_group": "P4_2/ncm", "property": "relaxed structure and ground state", "method": {"name": "r²SCAN", "program": "VASP 6.6.1", "in_general": "The crystal is relaxed with density functional theory in VASP, a plane-wave PAW code, using r²SCAN, a meta-GGA functional, with spin. DFT starts from a learned potential's guess (PET-MAD or PET-OMat) where that lies near the starting structure, and from the starting structure too where the guess goes far. A few collinear magnetic orders are tried wherever a moment survives, and the relaxation keeps the starting symmetry unless such an order lowers it. All this is at 0 K, for perfectly ordered crystals, without zero-point energy, spin–orbit coupling, a Hubbard U or long-range dispersion forces. VASP gives the energies, forces and stresses, and our own optimiser moves the atoms and the cell, with the stress corrected for the finite cutoff.", "caveats": ["Spin–orbit coupling, which is left out, may narrow this gap. In our tests on 207 iodides, pooled over methods from PBE and r²SCAN to hybrids and G₀W₀, it took 0.2 eV off the gap in the median, and up to 0.5."]}, "values": {"volume_Å3_per_atom": 34.68, "density_g_per_cm3": 7.75, "formation_energy_eV_per_atom": -0.094, "cohesive_energy_eV_per_atom": 2.41, "band_gap_eV": 2.0, "least_direct_gap_eV": 2.26, "magnetic_order": "none"}, "structure": {"origin_choice": 2, "cell": {"a": 4.398, "c": 14.343}, "sites": [["Au", "4c", 0, 0, 0.5], ["I", "4e", 0.25, 0.25, 0.1468]], "relaxed_in": "r²SCAN", "starting_structure": "a measured one from the Crystallography Open Database", "before_relaxation": {"space_group": "P4_2/ncm", "origin_choice": 2, "cell": {"a": 4.35, "c": 13.73}, "sites": [["Au", "4c", 0, 0, 0.5], ["I", "4e", 0.25, 0.25, 0.153]]}}, "measured": ["Measured at an unlisted temperature: a = 4.350 Å and c = 13.730 Å (Wyckoff, Crystal Structures, volume 1, 1963; COD 9008986). The relaxed volume is 6.8% larger. In the measured cell, the relaxed fractional coordinates put every atom within 0.09 Å of its measured place."], "notes_on_the_results": {"notes": ["Relaxed AuI: space group P4_2/ncm, 8 atoms in the primitive cell, 34.68 Å³ per atom, 7.75 g/cm³", "Neighbours: Au has 2 I at 2.62 Å (180° apart) and 4 Au at 3.11 Å. I has 2 Au at 2.62 Å (73° apart).", "The strongest bonds, judged by their lengths, form layers, and the shortest contact between those is I–I at 4.29 Å.", "Formation energy: −0.094 eV per atom, from fcc Au (space group Fm-3m) and solid I₂ (space group Cmce).", "Cohesive energy: 2.41 eV per atom, from free atoms. The elements' own are Au 3.39, I 1.25. These all leave out spin–orbit coupling, which usually lowers a free atom's energy more than a bound one's, and so would probably lower the crystal's cohesive energy by up to about 0.16 eV per atom.", "Magnetism: no moments survive from a start with parallel spins.", "Band gap (r²SCAN): 2.00 eV, indirect, from Γ to a point near k = (0.47, 0, 0). The least direct gap is 2.26 eV, at Γ. Spin–orbit coupling, which is left out, may narrow this gap. In our tests on 207 iodides, pooled over methods from PBE and r²SCAN to hybrids and G₀W₀, it took 0.2 eV off the gap in the median, and up to 0.5. Here k is in the reciprocal axes of the conventional cell."]}, "run_times": {"this_calculation": ["VASP, r²SCAN single point (8 atoms, 18 k-points, spin-polarised, light settings): 2.2 min on 4 vCPUs (AMD EPYC).", "The learned potential PET-OMat, finite-difference Hessian to precondition DFT's relaxation, 2 runs (8 atoms): 8 to 11 s each on 4 vCPUs.", "VASP, r²SCAN relaxation (8 atoms, 18 k-points, 4 steps): 5.9 min on 4 vCPUs (AMD EPYC).", "VASP, r²SCAN relaxation (8 atoms, 100 k-points, 3 steps): 2.5 min on 16 vCPUs (AMD EPYC).", "VASP, r²SCAN single point with band energies (8 atoms, 32 k-points, bands at 79 k-points): 10 min on 4 vCPUs (AMD EPYC).", "Together these used 1.9 vCPU-hours."]}}